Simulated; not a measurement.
{"formula": "C14H12O5", "space_group": "P-1", "property": "electric field gradients and quadrupole couplings", "method": {"name": "r²SCAN+rVV10", "program": "dft", "known_error": "In our tests on 74 crystals, 83 quadrupole couplings of various elements lay typically 10% from the measured ones, and within 25% four times in five, though small ones can be far off."}, "notes": ["The gradients are for atoms at rest. Vzz is the tensor's principal value of largest size. A coupling is the size of eQVzz/h, for the isotope's tabulated quadrupole moment Q (Stone, IAEA, INDC(NDS)-0833, 2021). A site's number counts its element's sites in the structure's order.", "Our tests had no ²H. Where water or a CH₃, NH₃ or NH₄ group turns, a measured coupling is an average, and can be far smaller.", "The remaining notes are on the crystal's structure and ground state.", "In a crystal of molecules, the gap in r²SCAN+rVV10 was typically 35 to 45% narrower than by G₀W₀ in our tests."], "caution": "Some of these results are doubtful; see the notes after them.", "structure": {"cell": {"a": 8.105, "b": 8.142, "c": 9.18, "alpha": 88.22, "beta": 97.92, "gamma": 110.49}, "sites": [["C", "2i", 0.0205, 0.1816, 0.1738], ["C", "2i", 0.0262, 0.818, 0.6744], ["C", "2i", 0.0328, 0.3056, 0.5758], ["C", "2i", 0.0786, 0.3065, 0.4339], ["C", "2i", 0.1002, 0.4441, 0.83], ["C", "2i", 0.1236, 0.8247, 0.3914], ["C", "2i", 0.1473, 0.4403, 0.6794], ["C", "2i", 0.1795, 0.9447, 0.6347], ["C", "2i", 0.2104, 0.2141, 0.155], ["C", "2i", 0.2298, 0.9491, 0.4956], ["C", "2i", 0.2946, 0.562, 0.6365], ["C", "2i", 0.3386, 0.5643, 0.4905], ["C", "2i", 0.4421, 0.0903, 0.7918], ["C", "2i", 0.471, 0.7553, 0.1065], ["H", "2i", 0.0302, 0.5423, 0.1752], ["H", "2i", 0.0887, 0.3209, 0.8858], ["H", "2i", 0.1628, 0.8292, 0.2827], ["H", "2i", 0.2107, 0.1282, 0.0664], ["H", "2i", 0.1976, 0.5536, 0.8949], ["H", "2i", 0.2885, 0.1926, 0.255], ["H", "2i", 0.2721, 0.3506, 0.1238], ["H", "2i", 0.3501, 0.0511, 0.4713], ["H", "2i", 0.3289, 0.7074, 0.1126], ["H", "2i", 0.3823, 0.6688, 0.7087], ["H", "2i", 0.5271, 0.6529, 0.1334], ["H", "2i", 0.5094, 0.2, 1.0056], ["O", "2i", 0.0959, 0.849, 0.9316], ["O", "2i", 0.2233, 0.4338, 0.393], ["O", "2i", 0.2749, 0.08, 0.7339], ["O", "2i", 0.4643, 0.6697, 0.4412], ["O", "2i", 0.4946, 0.0177, 0.2337]], "relaxed_in": "r²SCAN+rVV10", "starting_structure": "a measured one from the Crystallography Open Database"}, "values": {"sites": {"C1": {"Vzz_1e21_V_per_m2": 4.91, "asymmetry": 0.21}, "C2": {"Vzz_1e21_V_per_m2": 1.25, "asymmetry": 0.26}, "C3": {"Vzz_1e21_V_per_m2": 1.74, "asymmetry": 0.33}, "C4": {"Vzz_1e21_V_per_m2": -3.49, "asymmetry": 0.29}, "C5": {"Vzz_1e21_V_per_m2": 0.84, "asymmetry": 0.71}, "C6": {"Vzz_1e21_V_per_m2": 3.24, "asymmetry": 0.17}, "C7": {"Vzz_1e21_V_per_m2": 4.05, "asymmetry": 0.31}, "C8": {"Vzz_1e21_V_per_m2": -3.61, "asymmetry": 0.36}, "C9": {"Vzz_1e21_V_per_m2": -0.83, "asymmetry": 0.99}, "C10": {"Vzz_1e21_V_per_m2": 2.68, "asymmetry": 0.31}, "C11": {"Vzz_1e21_V_per_m2": 1.74, "asymmetry": 0.79}, "C12": {"Vzz_1e21_V_per_m2": -3.98, "asymmetry": 0.26}, "C13": {"Vzz_1e21_V_per_m2": -4.11, "asymmetry": 0.75}, "C14": {"Vzz_1e21_V_per_m2": 1.08, "asymmetry": 0.24}, "H1": {"Vzz_1e21_V_per_m2": 2.77, "asymmetry": 0.02, "isotope": "2H", "quadrupole_coupling_size_MHz": 0.192, "highest_NQR_line_MHz": 0.145}, "H2": {"Vzz_1e21_V_per_m2": 2.73, "asymmetry": 0.04, "isotope": "2H", "quadrupole_coupling_size_MHz": 0.188, "highest_NQR_line_MHz": 0.143}, "H3": {"Vzz_1e21_V_per_m2": 2.82, "asymmetry": 0.05, "isotope": "2H", "quadrupole_coupling_size_MHz": 0.195, "highest_NQR_line_MHz": 0.149}, "H4": {"Vzz_1e21_V_per_m2": 2.74, "asymmetry": 0.03, "isotope": "2H", "quadrupole_coupling_size_MHz": 0.19, "highest_NQR_line_MHz": 0.144}, "H5": {"Vzz_1e21_V_per_m2": 2.83, "asymmetry": 0.04, "isotope": "2H", "quadrupole_coupling_size_MHz": 0.196, "highest_NQR_line_MHz": 0.149}, "H6": {"Vzz_1e21_V_per_m2": 2.82, "asymmetry": 0.04, "isotope": "2H", "quadrupole_coupling_size_MHz": 0.195, "highest_NQR_line_MHz": 0.148}, "H7": {"Vzz_1e21_V_per_m2": 2.82, "asymmetry": 0.03, "isotope": "2H", "quadrupole_coupling_size_MHz": 0.195, "highest_NQR_line_MHz": 0.147}, "H8": {"Vzz_1e21_V_per_m2": 2.77, "asymmetry": 0.06, "isotope": "2H", "quadrupole_coupling_size_MHz": 0.191, "highest_NQR_line_MHz": 0.146}, "H9": {"Vzz_1e21_V_per_m2": 2.86, "asymmetry": 0.05, "isotope": "2H", "quadrupole_coupling_size_MHz": 0.197, "highest_NQR_line_MHz": 0.151}, "H10": {"Vzz_1e21_V_per_m2": 2.83, "asymmetry": 0.09, "isotope": "2H", "quadrupole_coupling_size_MHz": 0.195, "highest_NQR_line_MHz": 0.151}, "H11": {"Vzz_1e21_V_per_m2": 2.83, "asymmetry": 0.04, "isotope": "2H", "quadrupole_coupling_size_MHz": 0.196, "highest_NQR_line_MHz": 0.149}, "H12": {"Vzz_1e21_V_per_m2": 2.71, "asymmetry": 0.03, "isotope": "2H", "quadrupole_coupling_size_MHz": 0.187, "highest_NQR_line_MHz": 0.142}, "O1": {"Vzz_1e21_V_per_m2": -18.4, "asymmetry": 0.31, "Vzz_axis": "at 89° to its shortest bond (to C)", "isotope": "17O", "quadrupole_coupling_size_MHz": 11.4, "highest_NQR_line_MHz": 3.35}, "O2": {"Vzz_1e21_V_per_m2": 15.2, "asymmetry": 0.12, "Vzz_axis": "at 26° to its shortest bond (to C)", "isotope": "17O", "quadrupole_coupling_size_MHz": 9.41, "highest_NQR_line_MHz": 2.82}, "O3": {"Vzz_1e21_V_per_m2": 16.4, "asymmetry": 0.56, "Vzz_axis": "at 34° to its shortest bond (to C)", "isotope": "17O", "quadrupole_coupling_size_MHz": 10.1, "highest_NQR_line_MHz": 2.88}, "O4": {"Vzz_1e21_V_per_m2": -13.9, "asymmetry": 0.16, "Vzz_axis": "at 88° to its shortest bond (to C)", "isotope": "17O", "quadrupole_coupling_size_MHz": 8.59, "highest_NQR_line_MHz": 2.56}, "O5": {"Vzz_1e21_V_per_m2": -14.7, "asymmetry": 0.04, "Vzz_axis": "at 89° to its shortest bond (to C)", "isotope": "17O", "quadrupole_coupling_size_MHz": 9.11, "highest_NQR_line_MHz": 2.73}}}, "ground_state": {"method": "r²SCAN+rVV10", "program": "dft", "energy_above_hull_meV_per_atom": 216, "magnetic_order": "none"}, "notes_on_the_results": {"notes": ["By Löwdin's projections, O1's p orbital along the axis of Vzz holds 1.86 electrons, and the two across it 1.43 each on average; O2's p orbital along the axis of Vzz holds 1.27 electrons, and the two across it 1.70 each on average; O3's p orbital along the axis of Vzz holds 1.27 electrons, and the two across it 1.71 each on average. These counts move charge from anions to cations, so they compare only between sites with like neighbours, and to about 0.03 electron. In our tests such counts followed large changes of a gradient, but not always those of about 10%.", "Where the asymmetry is near 1, Vzz's sign and axis say little.", "The remaining notes are on the crystal's structure and ground state.", "Its volume ends 9% smaller than in the measured structure from which it began. The calculation leaves out thermal and zero-point expansion."]}, "run_times": {"this_property": ["r²SCAN+rVV10 single point with electric field gradients (62 atoms, 72 k-points): 24 s on 16 vCPUs (AMD EPYC).", "r²SCAN+rVV10 single point (62 atoms, 72 k-points): 41 s on 16 vCPUs (AMD EPYC).", "Together these used 17 vCPU-minutes."]}}